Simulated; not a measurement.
{"formula": "GeP2Se6", "space_group": "R3", "property": "one free layer's structure and bands, and the energy to peel it off the crystal", "method": {"name": "r²SCAN+rVV10, with HSE06 for the gap that is marked so", "program": "dft", "known_error": "In our tests its exfoliation energies lay within the wide scatter of measurements for three crystals and 35% under the one measurement for a fourth, the gaps of 11 monolayers were on average a fifth narrower than tunnelling spectra give on a substrate (which itself narrows them), and the ionisation energies of three dichalcogenides were within 0.15 eV of the usual values on a substrate, so that with the narrow gaps their affinities came out 0.4 to 0.6 eV too large, while wide-gap BN's ionisation energy was 1.5 eV too small. Those tests were all without HSE06."}, "notes": ["The layer's values leave out spin–orbit coupling.", "The shortest contact between the crystal's layers is Se–Se.", "The layer was relaxed with about 14 Å of vacuum between its images, keeping its symmetry, and wasn't tested for distortions or unstable vibrations. Its cell is converged to about 0.3% by its stress, with any steps made between relaxations in fixed cells.", "The space group and the ground state are the bulk crystal's, as are the sizes of the errors in the later notes, though their warnings about the method hold for the layer too."], "caution": "Some of these results are doubtful; see the notes after them.", "structure": {"free_layer": {"layer_group_in_its_standard_setting": "p312", "cell": {"a": 6.259, "b": 6.259, "gamma": 120.0}, "columns": ["element", "x", "y", "height_Å"], "atoms": [["Ge", 0.0, 0.0, 0.0], ["P", 0.3333, 0.6667, -1.105], ["P", 0.3333, 0.6667, 1.105], ["Se", 0.0078, 0.6917, -1.675], ["Se", 0.3083, 0.3161, -1.675], ["Se", 0.6839, 0.9922, -1.675], ["Se", 0.0078, 0.3161, 1.675], ["Se", 0.3083, 0.9922, 1.675], ["Se", 0.6839, 0.6917, 1.675]], "relaxed_in": "r²SCAN+rVV10"}, "bulk_crystal": {"cell": {"a": 6.245, "c": 19.825}, "sites": [["Ge", "3a", 0, 0, 0], ["P", "3a", 0, 0, 0.2759], ["P", "3a", 0, 0, 0.3878], ["Se", "9b", 0.0048, 0.3181, 0.084], ["Se", "9b", 0.005, 0.6907, 0.9147]], "relaxed_in": "r²SCAN+rVV10", "starting_structure": "a calculated one from the Alexandria database"}}, "values": {"exfoliation_energy_meV_per_Å2": 17.8, "exfoliation_energy_meV_per_atom": 67, "layer_band_gap_eV": 0.92, "layer_gap_is_direct": null, "layer_least_direct_gap_eV": 0.97, "layer_least_direct_gap_at": "K", "layer_band_gap_hse06_eV": 1.4, "layer_ionisation_energy_eV": 5.97, "layer_electron_affinity_eV": 5.04, "layer_magnetic_order": "none", "layer_thickness_between_outermost_nuclei_Å": 3.35, "layer_strain_when_freed_percent": 0.2, "layer_spacing_in_the_crystal_Å": 6.61, "shortest_contact_between_layers_Å": 3.8}, "ground_state": {"method": "r²SCAN+rVV10", "program": "dft", "energy_above_hull_meV_per_atom": 5, "magnetic_order": "none"}, "notes_on_the_results": {"notes": ["The layer's gap comes out indirect, with its valence top at K and its conduction bottom at Γ, but by under 0.1 eV, too little for the method to settle.", "In HSE06, by the DFT code, at the same positions and without spin–orbit coupling, the layer's gap is 1.40 eV, direct or nearly so. The crystal's gap in HSE06 is 1.04 eV.", "The remaining notes are on the crystal's structure and ground state.", "At its size, the gap in r²SCAN+rVV10 is typically 20 to 40% too narrow, by our tests, and can be under half the real one."]}, "run_times": {"this_property": ["r²SCAN+rVV10 single point, 6 runs (9 atoms): from 15 s (25 k-points, cell with vacuum) to 45 s (150 k-points) on 4 vCPUs (AMD EPYC), summing to 2.6 min.", "r²SCAN+rVV10 single point, 3 runs (9 atoms, 150 k-points): 13 to 16 s each on 16 vCPUs (AMD EPYC), summing to 43 s.", "r²SCAN+rVV10 relaxation in a fixed cell, 3 runs (9 atoms, 25 k-points, cell with vacuum): from 11 s to 13 s (both of those: 5 steps) on 16 vCPUs (AMD EPYC), summing to 35 s.", "r²SCAN+rVV10 single point with band energies (9 atoms, 25 k-points, bands at 37 k-points, cell with vacuum): 22 s on 16 vCPUs (AMD EPYC).", "r²SCAN+rVV10 single point with band energies (9 atoms, 25 k-points, bands at 15 k-points, cell with vacuum): 29 s on 4 vCPUs (AMD EPYC).", "HSE06 single point with band energies (9 atoms, 48 k-points, bands at 4 k-points): 61 s on 32 vCPUs (AMD EPYC).", "HSE06 single point with band energies (9 atoms, 81 k-points, bands at 4 k-points): 68 s on 16 vCPUs (AMD EPYC).", "Together these used 90 vCPU-minutes."]}}